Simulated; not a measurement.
{"formula": "Ag2HfF6", "space_group": "P-62m", "property": "orbital make-up of the electronic states", "method": {"name": "r²SCAN, with Löwdin's projections of the states", "program": "our DFT code", "known_error": "In our tests on 61 crystals, our DFT code and VASP agreed within 0.05 eV on a centre and 1 point on a share nine times in ten, but another choice of orbitals often changes a share by 10 to 60% of itself, and typically moves a centre by 0.1 eV, or by 0.3 for an early metal's d and 0.7 for a metal's p."}, "notes": ["Our DFT code projects the states on free atoms' orbitals, made orthogonal by Löwdin's method, and our own script averages over energy, so counts and shares are approximate.", "A shell's centre is the mean energy of the middle 80% of its filled states, over all its element's atoms, and its marks are the means around their 10% and 90% points. Its count includes its share of the bonds, so a formally empty shell has one too.", "What a shell has below the lowest energy that is counted, as in the 2s bands of N, O and F, is left out, so its count can be short.", "Energies are from the valence-band top, and states are counted down to −12 eV. A shell may have gaps between its marks, so its centre is a mean and needn't be a level. Weight in a distant band can pull a mark far out, and the centre too.", "The shares of the highest filled and the lowest empty state are means over any states that are degenerate with them. Those within 0.3 eV can differ, since a flatter band nearby can outweigh that state.", "These states are calculated without spin–orbit coupling, which would split Hf 5d.", "The remaining notes are on the crystal's structure and ground state.", "r²SCAN puts Cu's and Ag's filled d levels too high, so such a compound's gap is typically 1 to 2 eV too narrow, and can close.", "With spin–orbit coupling a gap in r²SCAN is usually too narrow, so it needn't be nearer the real one than the gap without."], "caution": "Some of these results are doubtful; see the notes after them.", "values": {"filled_shells": {"Ag 4d": {"electrons_per_atom": 10.0, "centre_eV": -0.38, "lower_mark_eV": -1.9, "upper_mark_eV": -0.1}, "Hf 5d": {"electrons_per_atom": 1.4, "centre_eV": -5.19, "lower_mark_eV": -6.2, "upper_mark_eV": -2.8}, "F 2p": {"electrons_per_atom": 5.6, "centre_eV": -3.98, "lower_mark_eV": -5.8, "upper_mark_eV": -2.1}}, "shares_within_0.3_eV_of_the_valence_band_top_percent": {"Ag 4d": 87, "F 2p": 12}, "shares_within_0.3_eV_of_the_conduction_band_bottom_percent": {"F 2p": 5, "Ag 4d": 1, "the rest": 94}, "shares_of_the_highest_filled_state_percent": {"Ag 4d": 88, "F 2p": 11, "the rest": 1}, "shares_of_the_lowest_empty_state_percent": {"F 2p": 3, "Ag 4d": 1, "the rest": 96}}, "structure": {"cell": {"a": 6.143, "c": 3.411}, "sites": [["Ag", "2c", "1/3", "2/3", 0], ["Hf", "1b", 0, 0, 0.5], ["F", "3f", 0.2279, 0, 0], ["F", "3g", 0.664, 0, 0.5]], "relaxed_in": "r²SCAN", "starting_structure": "a calculated one, made by putting other elements into a structure from the Materials Project or the Crystallography Open Database and relaxing it with the learned potential PET-OMat"}, "ground_state": {"method": "r²SCAN", "program": "our DFT code", "energy_above_hull_meV_per_atom": 15, "magnetic_order": "none"}, "notes_on_the_results": {"notes": ["The rest of the states lies in shells that aren't named, such as most elements' outer s, or in no orbital, as between the atoms. At the conduction-band bottom it is so large that the named shells are a poor description. Most metals' empty p shells aren't projected on, so their neighbours' counts and shares take in part of that weight.", "The remaining notes are on the crystal's structure and ground state.", "The crystal lies 15 meV per atom above another structure of this formula, one built by analogy with a form of K₂HfF₆, in space group C2/c."]}, "run_times": {"this_property": ["Our DFT code, r²SCAN single point with density of states (9 atoms, 200 k-points, 1,936-point k-mesh for the density of states): 12 s on 16 vCPUs (AMD EPYC)."]}}